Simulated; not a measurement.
{"title": "A matched pair for the selective deposition of HfO₂: HfCpCl₃, with AcOH as the inhibitor, on Ru(0001) and on HfO₂", "precursor": "HfCpCl₃ [trichloro(cyclopentadienyl)hafnium]", "inhibitor": "AcOH [acetic acid]", "co-reactant": "H₂O [water]", "series": ["Selective deposition: each precursor, after AcOH [acetic acid], on two surfaces. The first is bare Ru(0001), and the second is amorphous HfO₂ with 6.7 OH per nm²", "Selective deposition: HfCpCl₃ [trichloro(cyclopentadienyl)hafnium], after each inhibitor, on two surfaces. The first is bare Ru(0001), and the second is amorphous HfO₂ with 6.7 OH per nm²"], "method": "Plane-wave PAW DFT, on periodic slabs. Learned potentials quenched any glass and proposed the poses and paths, and r²SCAN+rVV10 refined the lowest, so it gives the structures, bond lengths and charges. The other functionals' energies are single points on those structures, with hybrids only where the slab has a gap. A lower pose or path may exist, and only a few sorts of first reaction were searched. On a layer those were up to three sorts at what is left of the surface, and one attack on the inhibitor.", "known_errors": "Such calculations failed our test of whether they predict a measured selectivity. A kinetic rule, which we fixed beforehand, turned their energies into a call of growth on one surface, on the other, or with no selectivity. It was right for 22 of 50 published cases (44%), where always saying “no selectivity” is right for 25. Of the 25 selective cases it got 6 and had 3 backwards, and it called 9 of the other 25 selective. Where all the functionals agreed it was right for 19 of 38. On 24 further cases it got 11, as does that same guess. This tests the slabs, the energies and that rule together, and says nothing of any one energy's accuracy. The simpler comparisons of rates that are given here weren't tested themselves, and neither they nor the methods' agreement should be read as a forecast of whether or where a film grows. Each surface is one small, ideal patch, which is taken to stay as it is. A rate is that of the most reactive site that was found, however scarce, so a face with few such sites can seem as reactive as one with many. Steps, grain boundaries, dirt, later reactions, the precursor's decomposition in the gas and the growth of nuclei are left out, so a ratio of first steps' rates isn't a film's selectivity. This method's transition states missed our check against measurements: r²SCAN+rVV10 put 18 of 19, mostly of small molecules on silicon and metals, lower against the gas than experiments do, and was off by 0.38 eV on average (76% of their mean size, or 3.7 decades in a rate at 250 °C), and rev-vdW-DF2 by 0.30 eV (59%). A second check judged r²SCAN+rVV10's mean errors by pass marks that we fixed beforehand. Its measurements are mostly of small molecules, and its desorptions mostly of weakly bound ones, near 200 K. The 55 free-energy barriers to desorption from metals were 22% off, mostly too high, which passes, but is no better than guessing one value for all (rev-vdW-DF2 was 30% off, mostly too low, and misses). Without Au and Ag r²SCAN+rVV10's error is 32%, which would miss. The 31 on bare oxides and graphite were 18% off, which passes (rev-vdW-DF2 was 29% off, and misses). The 20 prefactors of desorption were 1.5 decades off, mostly too high, which only just passes, but is no better than guessing one value for all. The 16 free-energy barriers to a first reaction on metals were 26% off, mostly too low, which misses (rev-vdW-DF2 was 26% off, mostly too low, and misses). The 14 free-energy barriers to a layer's decomposition on metals were 51% off, mostly too high, which misses, and is no better than guessing one value for all (rev-vdW-DF2 was 50% off, and misses). The worst was four times too high, in a perfect layer that left its fragments no free site, and 3 more layers gave no value. The 10 chances that a precursor reacts at a collision were 4.2 decades off, too high in 8, which misses, and is no better than guessing one value for all (rev-vdW-DF2 was 4.0 decades off, too high in 8, and misses). About half of those references are our estimates from the dose that saturates a face, whereas the calculation is for its best site. The 12 chances that H₂ or CH₄ reacts at a collision with a metal were 1.6 decades off, too high in 12, which passes (rev-vdW-DF2 was 1.0 decades off, too high in 10, and passes). The 43 full layers' densities were 27% off, which misses. On metals the outcome was right for 42 of 43 molecules that react on heating, and 18 of 27 that leave whole, which misses. Another 5 of its slowest cases hadn't ended. No rate was checked for a precursor of Mo, Ru or Hf, on a native oxide, or for any precursor on a layer.", "definitions": "Energies are electronic ones, in eV, with no zero-point term. A binding energy, a top and a reaction energy count from the surface and the molecule apart, and are negative where they lie lower. A reaction's top is its highest saddle, or what stands in for one, and its products may lie higher still. Its barrier is that top above the whole molecule's bound state, as it's given. No barrier was searched between that state and the gas or a path's start, so the desorption barrier is taken as the binding's size. A reaction's values are those of the site where its path was followed, and its product may lie lower at another. A table of the fastest reaction's rates takes each method's own fastest at each temperature. But on a layer each reaction's way in from the gas was followed too, and gives the top where it's the harder step. A layer's loss counts from the intact layer, with any co-reactant apart. It's that of one of the better-held molecules, so a weaker one may go sooner, and the last ones later. A method that has no value for it is given r²SCAN+rVV10's in the fates. Those and the uptakes are a freshly dosed layer's, before any co-reactant. A star marks what is bound to the surface, and ·H a molecule or ligand that has taken up a hydrogen.", "rates": {"about": "Rates are by transition-state theory, from each named method's energies on r²SCAN+rVV10's structures, with a value for each temperature. The spread is the range of the methods' logarithms. rev-vdW-DF2 and optB88-vdW are close kin, so their agreement shows little. Gases are ideal, with their translation, rigid rotation, symmetry number and spin. Calculated vibrations are r²SCAN+rVV10's harmonic ones, of the whole molecule and of the surface's light atoms that it engages. A small imaginary one counts as real, and any under 50 cm⁻¹ is raised to that. Estimated vibrations come from a rule of ours, which turns a gas's rigid motions into soft vibrations and is fitted to calculated ones, so their prefactors are only typical ones. On 919 calculated states, most of them outside that fit, it misses the free energy's thermal part by 12% on average (about 13-fold in a rate at 280 °C), and by far more with bulky ligands, so it's shifted to match a like calculated state where there is one. For a bulky precursor that is bonded or reacting on an insulator's layer, that shift instead comes from fits of ours to how tightly its structure is held, made on about 4,000 calculated states. With each face left out in turn, they miss those states' thermal part by 5% on average (about threefold in a rate at 250 °C). They're less sure in the most crowded states, and at a top that is no saddle. On a conductor's layer the same fits are used, and are less sure, since they were made on insulators. They're corrected there by half of their mean miss on the clean face, for that precursor or else for others. Every site is taken to cover 0.2 nm², to match the calculated one, to ignore its neighbours and to trap each molecule that strikes it while it's empty. Desorption follows from that by detailed balance. “At once” marks a constant over kT/h, about 10¹³ s⁻¹, where this theory fails and no spread is given. A reaction's rate is how fast an unreacted site is converted for good, if that were its only reaction. A product can fall back until its by-product leaves, or until a further step uses it up, which is assumed to take a second. Only the time that a site spends unreacted is counted, so a rate can exceed that step's. A reaction with no barrier, whose product lies below the bound molecule, is taken straight from the gas, with no wait as that molecule, so its rate is an upper limit. A layer's group that leaves as a molecule counts as lost only once it's in the gas. An H atom that splits off an arriving molecule on a metal is assumed not to return. The rate includes the wait for a molecule, so it can't exceed the collisions, and methods that all reach that limit may still differ on the barrier. Tunnelling, other conformers and a weakly bound molecule's free gliding are left out, so the spread isn't the whole error. These are single steps on an ideal face, and not rates of growth.", "celsius": [150, 250, 350], "pressures_Pa": {"precursor": 10, "inhibitor": 100, "co-reactant": 100}}, "surfaces": {"Ru(0001)": {"is": "bare Ru(0001)", "work_function_eV": {"r²SCAN+rVV10": 5.15}}, "HfO₂": {"is": "amorphous HfO₂ with 6.7 OH per nm²", "note": "This is one patch of 1.2 nm² of one glass, whose sites differ from each other and from other patches'.", "slab's_band_edges_from_the_vacuum_eV": {"r²SCAN+rVV10": {"highest_filled": -5.69, "lowest_empty": -1.4}, "HSE06-D3(BJ)": {"highest_filled": -6.39, "lowest_empty": -1.07}}}}, "precursor_on_the_clean_surfaces": {"Ru(0001)": {"cell": "1.01 nm², 64 atoms before the gas, 3×3 k-points and 510 eV", "doubts": ["Some of these results are doubtful; see the notes after them."], "whole_molecule": {"held_by": "4 bonds between its Hf and the face's Ru, 5 bonds between its C and the face's Ru and 2 bonds between its Cl and the face's Ru", "shortest_distances_Å": {"its Hf to the face's Ru": 2.5, "its C to the face's Ru": 2.16, "its Cl to the face's Ru": 2.5}, "its_most_stretched_bond": "Hf–C, by 104%", "bader_charge_of_the_bound_molecule_e": -0.42, "binding_energy_eV": {"r²SCAN+rVV10": -3.56, "rev-vdW-DF2": -3.04, "optB88-vdW": -2.87, "spread": "0.69 eV (19%)"}, "vibrations": "calculated", "desorption": {"log10_prefactor_per_second_at_250_C": 18.8, "log10_rate_constant_per_second": {"r²SCAN+rVV10": [-23.5, -15.4, -9.9], "rev-vdW-DF2": [-17.3, -10.4, -5.7], "optB88-vdW": [-15.3, -8.7, -4.3], "spread": [8.2, 6.7, 5.6]}}}, "fastest_reaction_by_r²SCAN+rVV10_at_250_C": {"equation": "HfCpCl₃ → C₅H₄Cl₃Hf* + H*, by C–H scission", "doubts": ["Some of these results are doubtful; see the notes after them."], "sort": "scission of one of its C–H bonds", "lengths_at_its_top_Å": {"C–H, parting": 1.53}, "bader_charge_of_the_gas's_atoms_at_its_end_e": -0.8, "barrier_eV": {"rev-vdW-DF2": 1.07, "optB88-vdW": 1.14}, "top_eV": {"rev-vdW-DF2": -1.97, "optB88-vdW": -1.73}, "reaction_energy_eV": {"r²SCAN+rVV10": -3.08, "rev-vdW-DF2": -2.51, "optB88-vdW": -2.27, "spread": "0.81 eV (26%)"}, "vibrations": "calculated", "log10_prefactor_per_second_at_250_C": 13.0, "notes_on_the_results": {"doubts": ["By r²SCAN+rVV10 at 250 °C its H could return within a second, so its rate holds only if that H is carried off.", "Its reaction energy is that of a lower form of the product, to which no way was calculated."]}}, "log10_rate_of_the_fastest_reaction_per_site_per_second": {"r²SCAN+rVV10": [3.6, 4.0], "rev-vdW-DF2": [1.2, 3.4, 4.0], "optB88-vdW": [0.4, 2.8, 3.9]}, "other_reactions": [{"equation": "HfCpCl₃ → Hf(C₅H₅)Cl₂* + Cl*", "r²SCAN+rVV10": {"reaction_energy_eV": -3.2}, "notes_on_the_results": {"doubts": ["At 250 °C its product mostly falls back."]}}], "notes_on_the_results": {"doubts": ["The bound molecule has a bond far longer than in the gas (Hf–C, by 104%), so it's only loosely called whole. Its binding, and the barriers that count from it, are those of a molecule that has already opened or partly come apart."]}}, "HfO₂": {"cell": "1.19 nm², 105 atoms before the gas, 1×1 k-points and 540 eV", "whole_molecule": {"held_by": "2 bonds between its Hf and the face's O, 1 bond between its Cl and the face's Hf and 2 hydrogen bonds between its Cl and the face's H", "shortest_distances_Å": {"its Hf to the face's O": 2.17, "its Cl to the face's Hf": 2.77, "its Cl to the face's H": 2.26}, "its_most_stretched_bond": "Hf–Cl, by 9%", "bader_charge_of_the_bound_molecule_e": -0.1, "binding_energy_eV": {"r²SCAN+rVV10": -2.4, "rev-vdW-DF2": -1.95, "optB88-vdW": -2.2, "HSE06-D3(BJ)": -2.55, "ωB97M-V": -2.57, "spread": "0.62 eV (26%)"}, "vibrations": "calculated", "desorption": {"log10_prefactor_per_second_at_250_C": 19.2, "log10_rate_constant_per_second": {"r²SCAN+rVV10": [-7.9, -2.7, 0.8], "rev-vdW-DF2": [-2.5, 1.7, 4.5], "optB88-vdW": [-5.5, -0.7, 2.4], "HSE06-D3(BJ)": [-9.7, -4.1, -0.4], "ωB97M-V": [-9.8, -4.3, -0.5], "spread": [7.3, 6.0, 5.0]}}}, "fastest_reaction_by_r²SCAN+rVV10_at_250_C": {"equation": "O–H* + HfCpCl₃ → O–HfCl₃* + CpH", "sort": "exchange of its C₅H₅ with the face's O–H", "lengths_at_its_top_Å": {"O–H, parting": 1.35, "H–C, forming": 1.31, "Hf–O, forming": 1.98}, "barrier_eV": {"r²SCAN+rVV10": 1.17, "optB88-vdW": 1.03, "HSE06-D3(BJ)": 1.25, "ωB97M-V": 1.43}, "top_eV": {"r²SCAN+rVV10": -1.24, "rev-vdW-DF2": -0.91, "optB88-vdW": -1.17, "HSE06-D3(BJ)": -1.31, "ωB97M-V": -1.13, "spread": "0.40 eV (32%)"}, "reaction_energy_with_the_by_product_in_the_gas_eV": {"r²SCAN+rVV10": -1.42, "rev-vdW-DF2": -1.22, "optB88-vdW": -1.41, "HSE06-D3(BJ)": -1.55, "ωB97M-V": -1.45, "spread": "0.33 eV (23%)"}, "desorption_barrier_of_the_by_product_eV": {"r²SCAN+rVV10": 0.31, "rev-vdW-DF2": 0.17, "optB88-vdW": 0.3, "HSE06-D3(BJ)": 0.27, "ωB97M-V": 0.35, "spread": "0.18 eV (58%)"}, "vibrations": "calculated", "log10_prefactor_per_second_at_250_C": 13.4}, "log10_rate_of_the_fastest_reaction_per_site_per_second": {"r²SCAN+rVV10": [1.4, 3.6, 4.0], "rev-vdW-DF2": [2.9, 4.0, 4.0], "optB88-vdW": [3.0, 4.0, 4.1], "HSE06-D3(BJ)": [0.5, 2.9, 3.9], "ωB97M-V": [-1.8, 1.1, 3.1], "spread": [4.8, 2.9, 1.0]}, "other_reactions": [{"equation": "HfCpCl₃ → Hf(C₅H₅)Cl₂* + Cl*", "r²SCAN+rVV10": {"reaction_energy_eV": -2.12}, "notes_on_the_results": {"doubts": ["At 250 °C its product mostly falls back."]}}, {"equation": "O–H* + HfCpCl₃ → O–Hf(C₅H₅)Cl₂* + HCl", "doubts": ["Some of these results are doubtful; see the notes after them."], "r²SCAN+rVV10": {"reaction_energy_with_the_by_product_in_the_gas_eV": -1.07}, "notes_on_the_results": {"doubts": ["Its top is a constrained structure, and no saddle."]}}]}}, "inhibitor_on_the_clean_surfaces": {"Ru(0001)": {"cell": "1.01 nm², 64 atoms before the gas, 3×3 k-points and 540 eV", "whole_molecule": {"held_by": "1 bond between its O and the face's Ru", "shortest_distances_Å": {"its O to the face's Ru": 2.15}, "its_most_stretched_bond": "O–H, by 4%", "bader_charge_of_the_bound_molecule_e": -0.04, "binding_energy_eV": {"r²SCAN+rVV10": -1.11, "rev-vdW-DF2": -0.92, "optB88-vdW": -0.95, "spread": "0.19 eV (17%)"}, "vibrations": "calculated", "desorption": {"log10_prefactor_per_second_at_250_C": 16.7, "log10_rate_constant_per_second": {"r²SCAN+rVV10": [4.2, 6.6, 8.2], "rev-vdW-DF2": [6.4, 8.4, 9.7], "optB88-vdW": [6.1, 8.1, 9.5], "spread": [2.2, 1.8]}}}, "fastest_reaction_by_r²SCAN+rVV10_at_250_C": {"equation": "AcOH → OAc* + H*, by O–H scission", "doubts": ["Some of these results are doubtful; see the notes after them."], "sort": "scission of its O–H bond", "lengths_at_its_top_Å": {"O–H, parting": 1.25}, "bader_charge_of_the_gas's_atoms_at_its_end_e": -0.89, "barrier_eV": {"r²SCAN+rVV10": 0.39, "rev-vdW-DF2": 0.41, "optB88-vdW": 0.44, "spread": "0.05 eV (13%)"}, "top_eV": {"r²SCAN+rVV10": -0.72, "rev-vdW-DF2": -0.51, "optB88-vdW": -0.51, "spread": "0.21 eV (29%)"}, "reaction_energy_eV": {"r²SCAN+rVV10": -2.26, "rev-vdW-DF2": -1.93, "optB88-vdW": -1.94, "spread": "0.33 eV (15%)"}, "vibrations": "calculated and estimated", "log10_prefactor_per_second_at_250_C": 12.8, "notes_on_the_results": {"doubts": ["Its reaction energy is that of a lower form of the product, to which no way was calculated."]}}, "log10_rate_of_the_fastest_reaction_per_site_per_second": {"r²SCAN+rVV10": [5.5, 5.5], "rev-vdW-DF2": [5.5, 5.5], "optB88-vdW": [5.5, 5.5]}, "other_reactions": [{"equation": "AcOH → C₂H₃O₂* + H*, by C–H scission", "doubts": ["Some of these results are doubtful; see the notes after them."], "r²SCAN+rVV10": {"reaction_energy_eV": -1.68}, "notes_on_the_results": {"doubts": ["Its reaction energy is that of a lower form of the product, to which no way was calculated."]}}]}, "HfO₂": {"cell": "1.19 nm², 105 atoms before the gas, 1×1 k-points and 540 eV", "whole_molecule": {"held_by": "1 bond between its O and the face's Hf and 1 hydrogen bond between its H and the face's O", "shortest_distances_Å": {"its O to the face's Hf": 2.34, "its H to the face's O": 1.51}, "its_most_stretched_bond": "O–H, by 7%", "bader_charge_of_the_bound_molecule_e": -0.03, "binding_energy_eV": {"r²SCAN+rVV10": -1.33, "rev-vdW-DF2": -1.14, "optB88-vdW": -1.29, "HSE06-D3(BJ)": -1.31, "ωB97M-V": -1.31, "spread": "0.19 eV (14%)"}, "vibrations": "calculated", "desorption": {"log10_prefactor_per_second_at_250_C": 17.5, "log10_rate_constant_per_second": {"r²SCAN+rVV10": [2.5, 7.3], "rev-vdW-DF2": [4.8, 7.2, 8.9], "optB88-vdW": [3.0, 5.8, 7.7], "HSE06-D3(BJ)": [2.8, 5.6, 7.5], "ωB97M-V": [2.7, 5.6, 7.5]}}}, "fastest_reaction_by_r²SCAN+rVV10_at_250_C": {"equation": "OH* + AcOH → OAc* + H₂O", "sort": "condensation of its O–H with the face's O–H group", "lengths_at_its_top_Å": {"O–H, parting": 1.2, "H–O, forming": 1.23, "Hf–O, forming": 2.49}, "barrier_eV": {"r²SCAN+rVV10": 0.17, "rev-vdW-DF2": 0.2, "optB88-vdW": 0.23, "HSE06-D3(BJ)": 0.21, "ωB97M-V": 0.27, "spread": "0.10 eV (59%)"}, "top_eV": {"r²SCAN+rVV10": -1.16, "rev-vdW-DF2": -0.94, "optB88-vdW": -1.06, "HSE06-D3(BJ)": -1.1}, "reaction_energy_with_the_by_product_in_the_gas_eV": {"r²SCAN+rVV10": -0.66, "rev-vdW-DF2": -0.55, "optB88-vdW": -0.63, "HSE06-D3(BJ)": -0.63, "ωB97M-V": -0.67, "spread": "0.12 eV (18%)"}, "desorption_barrier_of_the_by_product_eV": {"r²SCAN+rVV10": 0.53, "rev-vdW-DF2": 0.41, "optB88-vdW": 0.46, "HSE06-D3(BJ)": 0.51, "ωB97M-V": 0.46, "spread": "0.12 eV (23%)"}, "vibrations": "calculated and estimated", "log10_prefactor_per_second_at_250_C": 13.1}, "log10_rate_of_the_fastest_reaction_per_site_per_second": {"r²SCAN+rVV10": [5.5, 5.5], "rev-vdW-DF2": [5.5, 5.5], "optB88-vdW": [5.5, 5.5], "HSE06-D3(BJ)": [5.5, 5.5], "ωB97M-V": [5.5, 5.5]}, "other_reactions": [{"equation": "AcOH → OAc* + H*, by O–H scission", "r²SCAN+rVV10": {"reaction_energy_eV": -1.57}, "notes_on_the_results": {"doubts": ["No barrier was found.", "At 250 °C its product mostly falls back."]}}]}}, "inhibitor_layers": {"Ru(0001)": {"form": "a layer of C₂H₃O₂ from AcOH, held by O–Ru bonds (AcOH → C₂H₃O₂* + ½ H₂)", "molecules_in_the_cell": 12, "molecules_per_nm2": 7.6, "height_Å": 4.6, "bonds_to_the_face": {"O–Ru": {"for_each_molecule": 2.0, "mean_Å": 2.08}}, "share_of_the_face_hidden_from_above": 0.99, "widest_opening_from_above_Å": 0.4, "widest_opening_with_one_missing_Å": 2.1, "energy_of_adding_the_first_eV": {"r²SCAN+rVV10": -1.55, "rev-vdW-DF2": -1.35, "optB88-vdW": -1.44, "spread": "0.20 eV (13%)"}, "loss_by_heat": {"equation": "C₂H₃O₂* → C₂H₃O* + O*", "doubts": ["An acid's layer on a metal may also decompose by C–H scission, which wasn't searched, and so may go far sooner than this.", "Some of these results are doubtful; see the notes after them."], "top_eV": {"r²SCAN+rVV10": 2.78, "rev-vdW-DF2": 2.71, "optB88-vdW": 2.79, "spread": "0.08 eV (3%)"}, "reaction_energy_eV": {"r²SCAN+rVV10": 2.07, "rev-vdW-DF2": 2.01, "optB88-vdW": 2.04, "spread": "0.06 eV (3%)"}, "vibrations": "calculated and estimated", "log10_rate_of_crossing_its_top_per_molecule_per_second": {"r²SCAN+rVV10": [-19.1, -12.9, -8.7], "rev-vdW-DF2": [-18.3, -12.3, -8.2], "optB88-vdW": [-19.3, -13.0, -8.8], "spread": [1.0, 0.7, 0.6]}, "notes_on_the_results": {"doubts": ["By r²SCAN+rVV10 at 250 °C its product mostly falls back, so its rate of crossing is an upper limit on its decomposing by this path.", "In C₂H₃O₂* → C₂H₃O* + O* nothing was followed to the gas. Its products lie where the path ended, which may be far above their lowest places. So the molecule may decompose nearly as fast as it crosses that top."]}}, "loss_by_H₂O": {"equation": "C₂H₃O₂* + H₂O → AcOH + OH*", "doubts": ["Some of these results are doubtful; see the notes after them."], "top_eV": {"r²SCAN+rVV10": 0.61, "rev-vdW-DF2": 0.79, "optB88-vdW": 0.77, "spread": "0.18 eV (30%)"}, "note": "In r²SCAN+rVV10 its top is crossed far faster than this, and the rate is set by the escape of what leaves.", "reaction_energy_with_the_by_product_adsorbed_eV": {"r²SCAN+rVV10": 0.48, "rev-vdW-DF2": 0.65, "optB88-vdW": 0.63, "spread": "0.17 eV (35%)"}, "reaction_energy_with_the_by_product_in_the_gas_eV": {"r²SCAN+rVV10": 1.57, "rev-vdW-DF2": 1.38}, "vibrations": "calculated", "log10_rate_per_molecule_per_second": {"r²SCAN+rVV10": [-10.6, -7.1, -4.7], "rev-vdW-DF2": [-8.4, -5.7, -4.3], "optB88-vdW": [-9.8, -6.5, -4.5], "spread": [2.2, 1.4, 0.4]}, "notes_on_the_results": {"doubts": ["This is of H₂O's binding. The face has rearranged under the bound molecule, in that 1 of its Ru–O bonds parted. The binding includes that, and no barrier to it was searched for."]}}}, "HfO₂": {"height_Å": 2.2, "bonds_to_the_face": {"C–Hf": {"for_each_molecule": 0.2, "mean_Å": 2.74}, "O–Hf": {"for_each_molecule": 2.4, "mean_Å": 2.26}}, "share_of_the_face_hidden_from_above": 0.95, "widest_opening_with_one_missing_Å": 1.4, "energy_of_adding_the_first_eV": {"r²SCAN+rVV10": -0.66, "rev-vdW-DF2": -0.55, "optB88-vdW": -0.63, "HSE06-D3(BJ)": -0.63, "ωB97M-V": -0.67, "spread": "0.12 eV (18%)"}, "loss_by_H₂O": {"equation": "C₂H₃O₂* + H₂O → AcOH + OH*", "doubts": ["Where a top has no imaginary vibration, its softest one is taken as the reaction's.", "Some of these results are doubtful; see the notes after them."], "top_eV": {"r²SCAN+rVV10": 0.53, "rev-vdW-DF2": 0.6, "optB88-vdW": 0.54, "HSE06-D3(BJ)": 0.61, "ωB97M-V": 0.56, "spread": "0.08 eV (15%)"}, "reaction_energy_with_the_by_product_in_the_gas_eV": {"r²SCAN+rVV10": 0.88, "rev-vdW-DF2": 0.72, "optB88-vdW": 0.86, "ωB97M-V": 0.97}, "vibrations": "calculated", "log10_rate_per_molecule_per_second": {"r²SCAN+rVV10": [-5.6, -4.2, -3.2], "rev-vdW-DF2": [-6.4, -4.9, -3.8], "optB88-vdW": [-5.7, -4.3, -3.3], "HSE06-D3(BJ)": [-6.5, -5.0, -3.9], "ωB97M-V": [-6.0, -4.5, -3.5], "spread": [0.9, 0.7]}, "notes_on_the_results": {"doubts": ["Another proposed path, which might be lower, came to nothing in DFT.", "Its top has no imaginary vibration among the atoms that were moved, so it's very flat, or needs more of the face to move.", "The layer is crowded, in that its weakest molecule gains 0.8 eV less than a lone one in r²SCAN+rVV10. Any one molecule's loss can relieve that, so a fast loss may only thin the layer."]}}, "notes_on_the_results": {"doubts": ["At 200 °C, with the inhibitor at 100 Pa and what it gives off at 0.1 Pa, this layer's free energy is about 0.3 eV a cell above that of a layer of 7 molecules, by r²SCAN+rVV10 and a lone molecule's thermal terms. So it would fill only with more of the inhibitor, or less of that gas."]}}}, "precursor_on_a_full_layer": {"Ru(0001)": {"cell": "1.57 nm², with 184 atoms in the slab and its layer, 2×2 k-points and a cutoff of 540 eV", "whole_molecule": {"held_by": "no bond or hydrogen bond, going by distances", "shortest_distances_Å": {"its Cl to an inhibitor's H": 2.98}, "height_of_its_Hf_above_the_undisturbed_layer's_highest_heavy_atom_Å": 4.1, "bader_charge_of_the_bound_molecule_e": 0.0, "binding_energy_eV": {"r²SCAN+rVV10": -0.46, "rev-vdW-DF2": -0.37, "optB88-vdW": -0.56, "spread": "0.19 eV (41%)"}, "vibrations": "estimated", "desorption": {"log10_rate_constant_per_second": {"r²SCAN+rVV10": ["at once", "at once", "at once"], "rev-vdW-DF2": ["at once", "at once", "at once"], "optB88-vdW": [12.4, "at once", "at once"]}}}, "fastest_reaction_by_r²SCAN+rVV10_at_250_C": {"equation": "[C₂H₃O₂]* + HfCpCl₃ → Cl* + [C₂H₃O₂]Hf(C₅H₅)Cl₂*, where the inhibitor's group is in square brackets", "doubts": ["Its way in between the inhibitors wasn't followed all the way from the gas, and may have a higher point.", "Some of these results are doubtful; see the notes after them."], "sort": "an attack at the O that anchors the inhibitor, with a ligand going to the face's Ru", "lengths_at_its_top_Å": {"Hf–Cl, parting": 3.12, "Hf–O, forming": 2.0}, "barrier_eV": {"r²SCAN+rVV10": 2.37, "rev-vdW-DF2": 2.55, "optB88-vdW": 2.44, "spread": "0.18 eV (8%)"}, "reaction_energy_eV": {"r²SCAN+rVV10": -0.81, "rev-vdW-DF2": -0.86, "optB88-vdW": -0.98, "spread": "0.17 eV (21%)"}, "vibrations": "estimated", "log10_prefactor_per_second_at_250_C": 11.6, "notes_on_the_results": {"doubts": ["Its product is a neutral HfC₇H₈O₂Cl₂ with no bond to the face or the layer, which could desorb. That wasn't calculated, so its rate isn't that of anything's staying, and leaves out any escape before that product falls back."]}}, "log10_rate_of_the_fastest_reaction_per_site_per_second": {"r²SCAN+rVV10": [-25.6, -21.2, -18.1], "rev-vdW-DF2": [-28.6, -23.6, -20.2], "optB88-vdW": [-25.2, -20.9, -17.9], "spread": [3.4, 2.7, 2.3]}}, "HfO₂": {"cell": "1.19 nm², with 145 atoms in the slab and its layer, 1×1 k-points and a cutoff of 540 eV", "whole_molecule": {"held_by": "bonding of its Hf to an inhibitor's O", "shortest_distances_Å": {"its Hf to an inhibitor's O": 2.17}, "height_of_its_Hf_above_the_undisturbed_layer's_highest_heavy_atom_Å": 1.3, "bader_charge_of_the_bound_molecule_e": -0.06, "binding_energy_eV": {"r²SCAN+rVV10": -1.13, "rev-vdW-DF2": -0.96, "optB88-vdW": -1.18, "HSE06-D3(BJ)": -1.23, "ωB97M-V": -1.26, "spread": "0.30 eV (27%)"}, "vibrations": "estimated", "desorption": {"log10_prefactor_per_second_at_250_C": 18.4, "log10_rate_constant_per_second": {"r²SCAN+rVV10": [6.2, 8.5, 10.1], "rev-vdW-DF2": [8.2, 10.2, 11.5], "optB88-vdW": [5.6, 8.1, 9.7], "HSE06-D3(BJ)": [5.0, 7.6, 9.3], "ωB97M-V": [4.7, 7.4, 9.1], "spread": [3.5, 2.8, 2.4]}}}, "reactions": "The layer leaves no site for exchange of its C₅H₅ with the face's O–H. The layer leaves no site for exchange of its Cl with the face's O–H. The clean face's reaction HfCpCl₃ → Hf(C₅H₅)Cl₂* + Cl* wasn't searched here. The products of an attack at the O that anchors the inhibitor, with a ligand going to the face's Hf didn't keep their bonds as DFT relaxed them."}}, "precursor_on_a_layer_with_one_molecule_missing": {"Ru(0001)": {"cell": "1.57 nm², with 177 atoms in the slab and its layer, 2×2 k-points and a cutoff of 540 eV", "whole_molecule": {"held_by": "no bond or hydrogen bond, going by distances", "shortest_distances_Å": {"its Cl to an inhibitor's H": 2.55}, "height_of_its_Hf_above_the_undisturbed_layer's_highest_heavy_atom_Å": 2.8, "bader_charge_of_the_bound_molecule_e": 0.02, "binding_energy_eV": {"r²SCAN+rVV10": -0.44, "rev-vdW-DF2": -0.34, "optB88-vdW": -0.57, "spread": "0.23 eV (52%)"}, "vibrations": "estimated", "desorption": {"log10_rate_constant_per_second": {"r²SCAN+rVV10": ["at once", "at once", "at once"], "rev-vdW-DF2": ["at once", "at once", "at once"], "optB88-vdW": [12.3, "at once", "at once"]}}}, "fastest_reaction_by_r²SCAN+rVV10_at_250_C": {"equation": "[C₂H₃O₂]* + HfCpCl₃ → Cl* + [C₂H₃O₂]Hf(C₅H₅)Cl₂*, where the inhibitor's group is in square brackets", "sort": "an attack at the O that anchors the inhibitor, with a ligand going to the face's Ru", "lengths_at_its_top_Å": {"Hf–Cl, parting": 3.09, "Hf–O, forming": 2.02}, "barrier_eV": {"r²SCAN+rVV10": 0.76, "rev-vdW-DF2": 0.99, "optB88-vdW": 0.93, "spread": "0.23 eV (30%)"}, "reaction_energy_eV": {"r²SCAN+rVV10": -1.26, "rev-vdW-DF2": -0.95, "optB88-vdW": -1.14, "spread": "0.31 eV (25%)"}, "vibrations": "estimated", "log10_prefactor_per_second_at_250_C": 11.7}, "log10_rate_of_the_fastest_reaction_per_site_per_second": {"r²SCAN+rVV10": [-6.5, -5.7], "rev-vdW-DF2": [-10.5, -8.9, -8.0], "optB88-vdW": [-7.0, -6.1, -6.1]}, "other_reactions": [{"equation": "HfCpCl₃ → C₅H₄Cl₃Hf* + H*, by C–H scission", "r²SCAN+rVV10": {"reaction_energy_eV": 0.73}}]}, "HfO₂": {"cell": "1.19 nm², with 140 atoms in the slab and its layer, 1×1 k-points and a cutoff of 540 eV", "doubts": ["Some of these results are doubtful; see the notes after them."], "not_searched": ["The clean face's reaction HfCpCl₃ → Hf(C₅H₅)Cl₂* + Cl* wasn't searched here."], "whole_molecule": {"held_by": "bonding of its Hf to an inhibitor's O", "shortest_distances_Å": {"its Hf to an inhibitor's O": 2.09}, "height_of_its_Hf_above_the_undisturbed_layer's_highest_heavy_atom_Å": 1.7, "bader_charge_of_the_bound_molecule_e": -0.09, "binding_energy_eV": {"r²SCAN+rVV10": -1.14, "rev-vdW-DF2": -0.95, "optB88-vdW": -1.22, "HSE06-D3(BJ)": -1.27, "ωB97M-V": -1.3, "spread": "0.35 eV (31%)"}, "vibrations": "estimated", "desorption": {"log10_prefactor_per_second_at_250_C": 18.4, "log10_rate_constant_per_second": {"r²SCAN+rVV10": [6.2, 8.6, 10.2], "rev-vdW-DF2": [8.5, 10.4, 11.7], "optB88-vdW": [5.3, 7.8, 9.5], "HSE06-D3(BJ)": [4.6, 7.3, 9.1], "ωB97M-V": [4.4, 7.1, 8.9], "spread": [4.1, 3.3, 2.8]}}}, "fastest_reaction_by_r²SCAN+rVV10_at_250_C": {"equation": "O–H* + HfCpCl₃ → O–HfCl₃* + CpH", "doubts": ["Some of these results are doubtful; see the notes after them."], "sort": "exchange of its C₅H₅ with the face's O–H", "lengths_at_its_top_Å": {"O–H, parting": 1.21, "H–C, forming": 1.45, "Hf–O, forming": 2.03}, "barrier_eV": {"r²SCAN+rVV10": 1.93, "rev-vdW-DF2": 1.83, "optB88-vdW": 1.74, "HSE06-D3(BJ)": 1.98, "ωB97M-V": 2.2, "spread": "0.46 eV (24%)"}, "vibrations": "calculated and estimated", "log10_prefactor_per_second_at_250_C": 12.8, "notes_on_the_results": {"doubts": ["Its saddle wasn't followed down to the reactants and the products.", "Its product is a lower form that another search met, perhaps at another place, and no path to that form was searched.", "The search drew one of the face's own O atoms 2.6 Å up, and the energies include that. No barrier to that was calculated.", "The search drew one of the face's own O atoms 2.6 Å up in the products, and the energies include that. No barrier to that was calculated.", "Other bonds changed too, or an inhibitor was pushed up, and the energies include that."]}}, "log10_rate_of_the_fastest_reaction_per_site_per_second": {"r²SCAN+rVV10": [-10.3, -8.7, -7.6], "rev-vdW-DF2": [-11.3, -9.5, -8.3], "optB88-vdW": [-7.1, -6.1], "HSE06-D3(BJ)": [-9.4, -7.9, -6.9], "ωB97M-V": [-11.2, -9.8, -8.5]}, "other_reactions": [{"equation": "[C₂H₃O₂]* + HfCpCl₃ → Cl* + [C₂H₃O₂]Hf(C₅H₅)Cl₂*, where the inhibitor's group is in square brackets", "doubts": ["Some of these results are doubtful; see the notes after them."], "r²SCAN+rVV10": {"reaction_energy_eV": -0.29}, "notes_on_the_results": {"doubts": ["At 250 °C its product mostly falls back.", "Its saddle wasn't followed down to the reactants and the products.", "Other bonds changed too, or an inhibitor was pushed up, and the energies include that."]}}], "notes_on_the_results": {"doubts": ["Other bonds changed too, or an inhibitor was pushed up, and the energies include that."]}}}, "comparison": {"about": "These are calculated steps on ideal slabs, and no forecast of whether or where a film grows, even where the methods agree. A rule that we built on such steps called 22 of 50 published cases of selective deposition rightly (44%), where always saying “no selectivity” gets 25. What follows comes from the same states as the rates above. The precursor's uptake is how often an empty site gains it for at least a second. Where the bound molecule stays that long, every collision is assumed to count, less any that a calculated saddle before that state turns back. Otherwise it's the collisions times the chance of its likeliest reaction that leaves its central atom there. It has a range where a product can fall back or carry that atom off, or where the whole molecule, if it ignored its neighbours, would fill most sites but leaves within a second, as the further step that uses that state up takes a second or no time. Where r²SCAN+rVV10 has a by-product leave within that second, its calculated exit is the further step, and gives no range. By our own criterion the inhibitor stays where a lone molecule takes the layer's form within 100 s at 100 Pa, and then can't return to the gas within a second. A form that loses an H to a metal, or an acidic one to a bare metallic nitride's N or a metal's adsorbed O (whose hop to the metal is assumed), stays instead unless it's over 0.2 eV uphill in free energy, with that H adsorbed or gone as H₂ at 0.1 Pa, and always where we lack the H's energy. The layer is then taken to be complete, unless heat removes one of its molecules, or takes one over the top of a scission on a metal (other than a β hydrogen's), within a second, which may only thin it, and the precursor then has no rate. Nor has it where a form that wouldn't last crosses such a top, or loses one of two fragments other than H, sooner than it returns to the gas. Otherwise, where no form stays the surface is taken to be clean, though a few molecules may still break there, and where only another form does, whose layer wasn't calculated, the precursor has no rate. A layer is full by our own cut-off on what a further molecule gains, and a missing molecule's site is as it was before the inhibitor came. Further bonds, cross-links and reactions of a molecule's leftover ligands are left out, and only a few sorts of loss were searched. A form that has given off a by-product is assumed not to return, though on a hydroxylated oxide it might, by taking a neighbouring OH's proton.", "the_inhibitor's_fate": {"Ru(0001)": {"note": "These leave out a possible way of decomposing, which wasn't searched.", "r²SCAN+rVV10": ["stays", "stays", "stays"], "rev-vdW-DF2": ["stays", "stays", "stays"], "optB88-vdW": ["stays", "stays", "stays"]}, "HfO₂": {"note": "These leave out its decomposition, which has no calculated rate.", "r²SCAN+rVV10": ["stays but may not fill its layer", "stays but may not fill its layer", "stays but may not fill its layer"], "rev-vdW-DF2": ["stays but may not fill its layer", "stays but may not fill its layer", "stays but may not fill its layer"], "optB88-vdW": ["stays", "stays", "stays"], "HSE06-D3(BJ)": ["stays but may not fill its layer", "stays but may not fill its layer", "stays but may not fill its layer"], "ωB97M-V": ["stays but may not fill its layer", "stays but may not fill its layer", "stays"]}}, "log10_of_the_precursor's_uptake_on_Ru(0001)_over_that_on_HfO₂": {"without the inhibitor": {"r²SCAN+rVV10": [0.0, 0.0, 0.0], "rev-vdW-DF2": [0.0, 0.0, 0.0], "optB88-vdW": [0.0, 0.0, 0.0], "spread": [0.0, 0.0, 0.0]}}, "at_250_C": {"the inhibitor": "By r²SCAN+rVV10, on Ru(0001) the inhibitor stays, and on HfO₂ it stays but may not fill its layer. On Ru(0001) the layer may decompose far sooner than calculated, by a scission that wasn't searched. On HfO₂ the full layer's free energy is about 0.3 eV a cell above that of 7 of its 8 molecules, with its by-product at 0.1 Pa, so it may not fill. On HfO₂ no rate is given for the layer's loss by heat. The film's own surface is like HfO₂, so in this model further doses of the inhibitor would fare on the film as they do there.", "without the inhibitor": "By r²SCAN+rVV10, on Ru(0001) the precursor binds by 3.6 eV and stays, and is assumed to be taken up at every collision, which is an upper limit, as any barrier on its way in is left out. On Ru(0001) its bound state already has a bond far longer than in the gas, and so is partly reacted. On HfO₂ the precursor binds by 2.4 eV and stays, and is assumed to be taken up at every collision, which is an upper limit, as any barrier on its way in is left out. Its calculated uptake is within tenfold on the two by all 3 methods. It's over 1 s⁻¹ on both by all 3 methods."}}, "run_times": {"about": "Measured hours of all the calculations that this pair draws on, most of which other records share. A card is a GPU.", "programs": ["dft", "dft", "PET-MAD-S 1.6.0", "dft-python", "simple-dftd3 1.7"], "r²SCAN+rVV10": {"core_hours": 1730.86}, "rev-vdW-DF2": {"core_hours": 271.46}, "optB88-vdW": {"core_hours": 261.75}, "HSE06-D3(BJ)": {"core_hours": 111.84, "card_hours": 0.2}, "ωB97M-V": {"core_hours": 322.26, "card_hours": 0.41}, "searches, and other runs": {"core_hours": 937.63, "card_hours": 0.35}}}